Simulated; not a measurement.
{"formula": "In2AlN3", "space_group": "Cmc2_1", "property": "point defect", "of": {"defect": "Eu on In's site"}, "method": {"name": "HSE06 supercell at one k-point, with the atoms held where r²SCAN left them after a search in PBEsol, and corrected for its size", "program": "VASP 6.6.1, with our DFT code for the band gap and the permittivities, and pydefect 0.10.1 for the correction", "known_error": "Levels of a 4f shell weren't checked against measurement, but in r²SCAN Eu's lay 1.1 and 2.9 eV nearer the valence band, in two crystals, than an empirical model of spectra puts them."}, "notes": ["Charges from +2 to −2 were calculated, in a supercell of 72 atoms whose images lie 10.2 Å apart. There, at one mean-value k-point, away from Γ, VASP relaxed 17 defect structures with PBEsol, and then, with r²SCAN, the best at each charge that the defect held. A relaxation stops, often at its first step in the second functional, once it is predicted to gain under 4 meV more in the first or 8 meV in the second, and that gain is counted. One that runs out of steps may have up to 50 meV left. The size correction (after Kumagai and Oba) uses a static permittivity of 10.5 to 12.1 by axis.", "Each charge's spin was set by Hund's rule. An electron that might trap itself beside it wasn't sought.", "The remaining notes are on the crystal's structure and ground state.", "The gap in r²SCAN is typically 20 to 30% too narrow, by our tests."], "caution": "Some of these results are doubtful; see the notes after them.", "values": {"stable_charges": null, "transition_levels": null}, "structure": {"cell": {"a": 10.206, "b": 5.874, "c": 5.442}, "sites": [["In", "8b", 0.1619, 0.1736, 0], ["Al", "4a", 0, 0.341, 0.4976], ["N", "4a", 0, 0.3681, 0.1487], ["N", "8b", 0.1512, 0.1817, 0.601]], "relaxed_in": "r²SCAN", "starting_structure": "a calculated one from the Alexandria database"}, "ground_state": {"method": "r²SCAN", "program": "our DFT code", "energy_above_hull_meV_per_atom": 12, "magnetic_order": "none"}, "notes_on_the_results": {"notes": ["VASP then ran HSE06 on three of the defect's structures and on the perfect cell, with the atoms held. Those are the states that were stable in r²SCAN or might become so, with any other spin that lay lowest in PBEsol but that neither of the two could hold, and the hybrid hasn't tested any other charge. The valence-band top is the perfect cell's highest level, moved by r²SCAN's step from its k-point to the true top, and the gap of 2.1 eV is HSE06's by our DFT code.", "Its levels in HSE06 aren't settled, since not every run finished soundly.", "Counting from the valence-band top, the study from r²SCAN's energies, in the same gap, has (+1/0) at 0.34 eV. Not all of that study's levels are settled.", "These further numbers aren't settled. By HSE06's own states, at +1 and 0, the charge is 0 throughout the gap."]}, "run_times": {"this_property": ["Our DFT code, r²SCAN single point (12 atoms, 72 k-points): 8 s on 4 vCPUs (Intel Xeon Platinum 8259CL).", "Our DFT code, HSE06 single point with band energies (12 atoms, 90 k-points, bands at 1 k-point): 50 s on 16 vCPUs (AMD EPYC).", "Our DFT code, r²SCAN single point with band energies (12 atoms, 150 k-points, bands at 4 k-points): 12 s on 4 vCPUs (AMD EPYC).", "Our DFT code, r²SCAN DFPT Γ-point phonons, permittivity and Born charges with their ground state (12 atoms, 144 k-points, 576-point k-mesh for the density and further k-points of its own for the field's response): 8.1 min on 4 vCPUs (Intel Xeon 6975P-C).", "pydefect, finite-size charge corrections, 19 runs: 2 to 3 s each on 4 vCPUs, summing to 39 s.", "Its runs, timed or not, include those on the perfect crystal, and the semilocal search for the defect's structures."]}}